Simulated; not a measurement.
{"step": "Rh(Cp)* + O* → Rh(cyclo[CCHCHCHCH])* + OH*", "abbreviations": {"Cp": "cyclopentadienyl, C5H5"}, "face": "Rh(111)", "about": "Part of a network of reactions for the thermal atomic layer deposition of Rh on itself. The slab was cut from the crystal at rev-vdW-DF2's lattice (a = 3.811 Å), and is 6.6 Å thick, with its lowest 50% of atoms held. In rev-vdW-DF2's tests of this slab with Cl, CO and an adatom, a finer k-mesh than the energies' moved an energy of adsorption by up to 0.01 eV (0.6%), a wider cell (where the site was the same) by 0.04 eV (2.1%), and more held layers by 0.06 eV (3.0%), where the percentages are of those energies' mean size. The clean slab has no moment in rev-vdW-DF2, but r²SCAN+rVV10 has a magnetic state that is 3 meV an atom lower, which isn't used.", "method": "Plane-wave PAW DFT in our DFT code. rev-vdW-DF2 made the structures and vibrations, from starts that learned potentials proposed, and r²SCAN+rVV10, optB88-vdW and RPBE are single points on those structures. optB88-vdW is close kin to rev-vdW-DF2, so their agreement shows little, and RPBE has no dispersion, so it binds large fragments too weakly. A star marks what is adsorbed. Each fragment is alone in its cell on a clean face, where a film that grows is crowded and rough. Energies are electronic, with no zero-point energy unless they say so. The slab is Rh64, with its lowest 32 atoms held, in a cell of 1.01 nm² by 25 Å, with a dipole correction. Its k-mesh is 2×2 shifted for structures and 3×3 shifted for energies, which are extrapolated from a Gaussian smearing of 0.2 eV. Each energy had a search for lower electronic states. rev-vdW-DF2's also tested for a magnet, and the other methods have spin only where it found one. Wavenumbers are with the slab held still, so by the reduced mass the stretch of a bond to one of its atoms is too low, by up to about half where that atom is much the lighter. Reactants and products are each at their lowest found, and apart, from runs that aren't among those timed here. Atoms count as bonded within 1.22 times the sum of their covalent radii plus 0.1 Å, and hollows of different stacking aren't told apart.", "search": "The learned potential PET-MAD began 18 scans and 40 guesses with the bonds half made, and refined the lowest, which it also tried at 24 other places. Another learned potential climbed from 32 copies of the lowest tops. DFT tried 4 of the lowest paths, and a lower one may exist. Moves between sites and conformers are taken to be faster than the step. One calculator jumped between all these structures, which is the likely cause of any warning on its trajectory's energy.", "known_errors": ["Against 15 barriers of small molecules on Ru, Rh, Ir and NiAl, derived from measurements (three are those of functionals that match molecular beams, one of them RPBE), the mean absolute error was 0.41 eV (46% of the mean size) in rev-vdW-DF2, 0.50 (55%) in r²SCAN+rVV10, 0.35 (39%) in optB88-vdW and 0.16 (18%) in RPBE. On average rev-vdW-DF2 put the 7 from the gas 0.56 eV (77%) too low, the 5 splittings on the surface 0.29 eV (31%) too low and the 3 recombinations 0.28 eV (22%) too high. In rev-vdW-DF2, 29 differences between them of over 0.2 eV (0.87 on average) were 58% off, and 86% had the right sign. So rev-vdW-DF2 missed our pass mark (0.2 eV and 25%, with differences under 50% off and 85% right in sign). RPBE met it. Trends between faces are barely tested. No measured case had a halogen, a precursor or a large ligand, or was on Mo or a silicide.", "In all 26 whole reactions that were checked against tabulated enthalpies (of metal halides, carbonyls and RuO₄), all four methods put the way from the gaseous precursor to the film too far uphill, by a mean 1.6 to 1.9 eV a molecule (47% to 57% of the mean size). Their spread doesn't show this error, and how it's shared among the steps is unknown.", "A random 162 steps were searched again on PET-MAD alone, about three times as hard and from another seed. In rev-vdW-DF2 its top was over 0.1 eV lower (about 14% of a typical barrier) in 24, and that much higher in 11. Only 10 of the lower ones were converged saddles that lead to the products, and those were at most 0.5 eV lower.", "As a test of the program alone, VASP made r²SCAN+rVV10 single points on the same structures for 1099 steps of smaller fragments without spin. Its barriers differed from our DFT code's by a mean 0.004 eV (0.6% of their mean size), and by at most 0.03."], "outcome": "The top is a saddle that was converged on DFT's forces, with a negative curvature along its mode. DFT relaxations from its two sides gave the structures before and after it. Those could stop at 0.05 eV/Å, so either may be a shelf and no true minimum.", "top_above_the_reactants_eV": {"rev-vdW-DF2": 1.58, "r²SCAN+rVV10": 1.63, "optB88-vdW": 1.65, "RPBE": 1.87, "range": "0.29 eV, 17% of their mean size (0.07 eV without RPBE)"}, "reaction_energy_eV": {"rev-vdW-DF2": 0.21, "r²SCAN+rVV10": 0.05, "optB88-vdW": 0.33, "RPBE": 0.95, "range": "0.90 eV, 234% of their mean size (0.28 eV without RPBE)", "signs": "agree"}, "rates": {"about": "By transition-state theory, at kT/h over the highest in free energy of the top and the two sides, with no tunnelling, diffusion or count of equivalent paths. Where two fragments meet, a constant is per site, and is to be multiplied by both coverages. The adsorbate's atoms vibrate harmonically on a rigid slab, with imaginary modes and those under 50 cm⁻¹ raised to that, which understates the entropy of what is loosely bound.", "°C": [200, 300, 400], "forward": {"rev-vdW-DF2_zero_point_change_to_the_top_eV": -0.19, "rev-vdW-DF2_prefactor_over_the_top_at_300_°C_per_s": "1.6e+12", "log10_rate_constant_per_s": {"rev-vdW-DF2": [-2.7, -0.1, 1.8], "r²SCAN+rVV10": [-3.2, -0.5, 1.5], "optB88-vdW": [-3.5, -0.7, 1.3], "RPBE": [-5.8, -2.6, -0.3], "range": [3.1, 2.5, 2.1], "range_without_RPBE": [0.8, 0.6, 0.5]}}, "backward": {"rev-vdW-DF2_zero_point_change_to_the_top_eV": -0.11, "rev-vdW-DF2_prefactor_over_the_top_at_300_°C_per_s": "1.9e+13", "log10_rate_constant_per_s": {"rev-vdW-DF2": [-0.2, 2.2, 3.8], "r²SCAN+rVV10": [-2.4, 0.4, 2.3], "optB88-vdW": [0.3, 2.5, 4.2], "RPBE": [4.6, 6.1, 7.2], "range": [7.0, 5.7, 4.9], "range_without_RPBE": [2.7, 2.1, 1.9]}}}, "in_rev-vdW-DF2": {"apart": {"Rh(Cp)*": "Rh to 3 Rh", "O*": "O to 3 Rh", "Rh(cyclo[CCHCHCHCH])*": "Rh to 3 Rh; C to 1 Rh (×5)", "OH*": "O to 3 Rh"}, "along_the_path": {"before": {"eV_against_the_top_on_the_structures_mesh": -1.57, "parting_C10–H11_Å": 1.09, "forming_H11–O12_Å": 3.25, "bonded": "Rh to 3 Rh; O to 3 Rh"}, "top": {"eV_against_the_top_on_the_structures_mesh": 0.0, "parting_C10–H11_Å": 1.4, "forming_H11–O12_Å": 1.23, "bonded": "Rh to 3 Rh; C to 1 Rh; O to 2 Rh"}, "after": {"eV_against_the_top_on_the_structures_mesh": -0.66, "parting_C10–H11_Å": 2.61, "forming_H11–O12_Å": 0.98, "bonded": "Rh to 3 Rh; C to 1 Rh; O to 2 Rh"}}, "at_the_top": {"bonds_to_the_slab_Å": {"Rh1–Rh(s)": [2.5, 2.5, 2.77], "C10–Rh(s)": [2.28], "O12–Rh(s)": [2.04, 2.05]}, "own_bonds_Å": {"Rh1–C2": 2.18, "Rh1–C4": 2.25, "C2–C4": 1.42, "Rh1–C6": 2.25, "C4–C6": 1.44, "Rh1–C8": 2.18, "C6–C8": 1.42, "Rh1–C10": 2.16, "C2–C10": 1.47, "C8–C10": 1.47, "C10–H11": 1.4, "H11–O12": 1.23}, "bader_charge_e": -0.46, "bader_charges_e": {"Rh1": 0.28, "C2": -0.08, "C4": -0.08, "C6": -0.08, "C8": -0.08, "C10": -0.28, "O12": -0.86}, "work_function_eV": {"clean": 5.43, "with_it": 4.56}, "d_band_centre_of_the_bonded_atoms_when_clean_eV": -1.77, "largest_move_of_a_slab_atom_Å": 0.11, "wavenumbers_cm-1": "1432i 62 70 94 132 153 163 283 297 311 322 421 480 531 581 778 785 790 805 860 877 964 1012 1034 1073 1077 1117 1197 1249 1312 1369 1376 3101 3102 3135 3147", "structure_Å": "Rh1 0.00 0.00 2.04; C2 1.91 -0.23 3.06; H3 2.63 -1.02 2.82; C4 0.91 -0.30 4.07; H5 0.72 -1.15 4.72; C6 0.20 0.94 4.07; H7 -0.64 1.20 4.72; C8 0.76 1.78 3.06; H9 0.43 2.79 2.82; C10 1.85 1.07 2.38; H11 3.01 1.74 1.99; O12 4.00 2.31 1.55; Rh(s) 0.41 -1.39 0.00; Rh(s) -1.00 1.04 0.00; Rh(s) 1.72 0.99 0.11; Rh(s) 3.08 3.34 0.05; Rh(s) 4.44 0.99 0.05"}}, "doubts": ["Some of these results are doubtful; see the notes after them."], "notes_on_the_results": {"doubts": ["Rh(cyclo[CCHCHCHCH])* has a ring that lies on the slab, and holds its Rh by only one carbon, so it's well on the way to splitting."]}, "run_times": ["a search for a fragment's poses with the learned potential PET-MAD (75 atoms): 527 s on 16 vCPUs (AMD EPYC).", "a search for a step's saddles with the learned potential PET-MAD (76 atoms): 1,121 s on 16 vCPUs (AMD EPYC).", "rev-vdW-DF2 search for a saddle and its ends in our DFT code, with the learned potential PET-MAD choosing the steps, 2 runs (76 atoms): 756 to 1,154 s each on 16 vCPUs (AMD EPYC).", "rev-vdW-DF2 relaxation of a slab in our DFT code (64 atoms): 27 s on 16 vCPUs (AMD EPYC).", "rev-vdW-DF2 single point on a slab in our DFT code, with a search for lower electronic states, 3 runs (64 to 76 atoms): 18 to 408 s each on 16 vCPUs (AMD EPYC).", "r²SCAN+rVV10 single point on a slab in our DFT code, with a search for lower electronic states, 2 runs (64 to 76 atoms): 101 to 138 s each on 16 vCPUs (AMD EPYC).", "optB88-vdW single point on a slab in our DFT code, with a search for lower electronic states, 2 runs (64 to 76 atoms): 40 to 76 s each on 16 vCPUs (AMD EPYC).", "RPBE single point on a slab in our DFT code, with a search for lower electronic states, 2 runs (64 to 76 atoms): 29 to 49 s each on 16 vCPUs (AMD EPYC).", "searches for saddles and their ends with a learned potential, and not DFT (76 atoms): 18 s on one shared H100.", "rev-vdW-DF2 force constants of an adsorbate by finite differences in our DFT code, 2 runs (76 atoms): 702 to 799 s each on 16 vCPUs (AMD EPYC)."]}